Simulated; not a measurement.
{"formula": "Ca3MgIn", "space_group": "Cmcm", "property": "surface energy and work function", "of": {"face": "(1 1 0)", "termination": "Ca, with In at 0.48 Å, Ca at 0.97 Å and Mg at 1.46 Å beneath it as cut"}, "method": {"name": "r²SCAN on a slab", "program": "dft", "known_error": "In our r²SCAN tests, work functions were 0.2 eV too low on average and up to 0.7 (37 faces of 16 crystals), and five elements' mean surface energies within 21% of measurement; compounds' are untested."}, "notes": ["The surface stress is rough: in our test on one face of a metal, it went from 0.8 to 1.9 N/m with the mesh and the thickness.", "The slab is bare and stoichiometric. A learned potential (PET-OMat) chose its cut and starting positions, from which r²SCAN relaxed it. A reconstruction may have been missed, and no other thickness was tried."], "structure": {"cell": {"a": 5.508, "b": 20.999, "c": 5.508}, "sites": [["Ca", "4c", 0, 0.0682, 0.25], ["Ca", "4c", 0, 0.2499, 0.25], ["Ca", "4c", 0, 0.4324, 0.25], ["Mg", "4c", 0, 0.6576, 0.25], ["In", "4c", 0, 0.8418, 0.25]], "relaxed_in": "r²SCAN", "starting_structure": "a calculated one from the Alexandria database", "slab": {"atoms": 30, "thickness_A": 16.0, "surface_cell": {"a": 5.51, "b": 10.85, "gamma": 90.0}}}, "values": {"surface_energy_J_per_m2": 0.68, "work_function_eV": 2.92, "tensile_surface_stress_averaged_over_directions_N_per_m": 0.5, "outer_atoms_move_out_from_slab_middle_A": {"Ca": 0.07}}, "ground_state": {"method": "r²SCAN", "program": "dft", "energy_above_hull_meV_per_atom": 47, "magnetic_order": "none"}, "notes_on_the_results": {"notes": ["The cut breaks 16.7 Ca–Ca (3.89 to 3.97 Å), 6.7 Ca–In (3.35 to 3.36 Å) and 6.7 Ca–Mg (3.33 to 3.37 Å) bonds per nm², for the two new faces together.", "Another cut of this face gives 0.71 J/m²."]}, "run_times": {"this_property": ["The learned potential PET-OMat, first guess at the structure, which DFT may not use (10 atoms): 8 s on 4 vCPUs (AMD EPYC).", "The learned potential PET-OMat, screening and relaxations of candidate slabs, 3 runs (at most 112 atoms): from 21 s (1 face) to 3.6 min (14 faces) on 16 vCPUs (AMD EPYC), summing to 4.8 min.", "r²SCAN relaxation in a fixed cell, 4 runs (cell with vacuum): from 16 s (10 atoms, 49 k-points, 3 steps) to 92 s (30 atoms, 28 k-points, 4 steps) on 16 vCPUs (Intel Xeon), summing to 4.3 min.", "r²SCAN single point (10 atoms, 100 k-points, cell with vacuum): 54 s on 4 vCPUs (Intel Xeon).", "r²SCAN single point, 6 runs: from 23 s (10 atoms, 600 k-points) to 97 s (30 atoms, 50 k-points, cell with vacuum) on 16 vCPUs, summing to 4.9 min.", "Together these used 3.8 vCPU-hours.", "These runs were for 4 cuts of its faces together."]}}